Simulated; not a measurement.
{"title": "Li dissolved in Re", "series": ["Guests in Re, on the host's site", "Li in elemental metals, on the host's site"], "method": "Plane-wave PAW DFT in our DFT code, in a neutral periodic cell of the ideal crystal, of fixed size, at 0 K, with no zero-point energy or spin–orbit coupling. The learned potential PET-OMat-S 1.0 proposed starting structures, and gives none of the values. r²SCAN relaxed them with quicker settings: a 2×2×2 k-mesh, a smearing of 0.2 eV, coarser grids, larger cores for a host's late metals, and plane waves that fade out around 390 eV. r²SCAN's energies are single points at those structures, on a 6×6×5 mesh (interpolated from a coarser one) with that cutoff at 450 eV and a search for lower electronic and magnetic states, and are extrapolated from a smearing of 0.1 eV to none. PBEsol, RPBE and optB86b-vdW gave single points on the coarse mesh, with spin only where r²SCAN has moments and with those structures stretched to each one's own lattice, and take r²SCAN's correction for the mesh.", "definitions": "A solution energy is that of putting one guest atom in the crystal, and is positive where that costs energy. The guest comes from body-centred cubic Li. A removed host atom joins the host. A relaxation volume is by how much the defect would swell the crystal at a fixed shape (which the bulk modulus also assumes), from the cell's pressure. The strain energy is roughly what that swelling would take off the solution energy, and hasn't been taken off. A route's highest saddle includes the making of any vacancy, and so is its activation energy in equilibrium, along its easiest direction. Routes and sites that aren't listed aren't compared, and may be lower.", "known_errors": "These solution energies haven't been checked against measurements. In metals, solutes' activation energies by vacancies were on average 6% off the measured ones, and their differences 74%. That misses our mark for the differences. In tests, a final mesh 1.6 times as dense moved 9 solution energies by 0.03 eV on average (0.9% of their size, and 0.06 eV at most). Cells of twice the size moved 15 solution energies by 0.05 eV on average (1.4% of their size, and 0.19 eV at most). VASP in our DFT code's place moved 9 solution energies by 0.01 eV on average (0.3% of their size, and 0.03 eV at most).", "host": {"name": "Re", "structure": "hexagonal close-packed", "space_group": "P6_3/mmc (194)", "r²SCAN lattice constants, Å": [2.759, 2.759, 4.46], "r²SCAN bulk modulus, GPa": 387, "supercell": "96 sites, at least 11.04 Å from their images"}, "sites": {"on the Re site": {"solution energy, eV": {"r²SCAN": 1.51, "PBEsol": 1.63, "RPBE": 1.46, "optB86b-vdW": 1.54}, "agreement": "r²SCAN, PBEsol, RPBE and optB86b-vdW put it from 1.46 to 1.63 eV, a spread of 11% of r²SCAN's value.", "in r²SCAN": {"guest's nearest atoms' distances, Å": {"Re": [2.73, 2.73, 2.73, 2.73, 2.73, 2.73, 2.75, 2.75, 2.75, 2.75, 2.75, 2.75]}, "guest's Bader charge, e": 0.82, "guest's Bader volume, Å³": 2.7, "guest's moment, μB": 0.0, "relaxation volume, Å³": -2.2, "those distances in the perfect crystal, Å": {"Re": [2.74, 2.74, 2.74, 2.74, 2.74, 2.74, 2.76, 2.76, 2.76, 2.76, 2.76, 2.76]}, "guest's distance from the site, Å": 0.0, "largest move of a host atom, Å": 0.11, "strain energy of the fixed cell, eV": 0.0, "atoms around the guest (x y z from it, Å)": "Re 1.36 -0.78 2.23; Re 0.00 1.57 2.23; Re -1.36 -0.79 -2.23; Re 1.36 -0.78 -2.23; Re -1.36 -0.79 2.23; Re 0.00 1.57 -2.23; Re 1.35 2.40 0.00; Re -1.40 -2.37 0.00; Re 1.40 -2.37 0.00; Re 2.75 -0.03 0.00; Re -2.75 -0.03 0.00; Re -1.35 2.40 0.00"}}}, "compared": {"each route's highest saddle over the guest on its lowest site, eV": {"by vacancies": {"r²SCAN": 4.78, "PBEsol": 5.05, "RPBE": 4.59, "optB86b-vdW": 4.85}}}, "run_times": ["r²SCAN relaxation of the perfect supercell, in our DFT code (96 atoms): 49 s on 16 vCPUs (AMD EPYC).", "r²SCAN single points at the full cutoff, on the fine mesh with a search for lower electronic states, and on the coarse mesh, in our DFT code, 2 runs (96 atoms): 520 to 3,154 s each on 16 vCPUs (AMD EPYC, Intel Xeon).", "single points in PBEsol, RPBE, optB86b-vdW, in our DFT code, 2 runs (96 atoms): 114 to 189 s each on 8 vCPUs (AMD EPYC).", "relaxations of a reference crystal or molecule in each functional, in our DFT code, 4 runs (2 atoms): 7 to 16 s each on 8 vCPUs (AMD EPYC, Intel Xeon).", "a search for single sites' forms with the learned potential PET-OMat-S 1.0, which only proposes structures (96 atoms): 53 s on 4 vCPUs (AMD EPYC).", "r²SCAN relaxations of one site, in our DFT code (96 atoms): 170 s on 8 vCPUs (Intel Xeon)."]}